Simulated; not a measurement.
{"material": "amorphous SiO₂/largely crystalline HfO₂ with an oxide layer of 50% Gd and 50% P", "family": "dipole layers between amorphous silica and largely crystalline hafnia", "design": {"dopant": "P", "codopant": "Gd", "share": 50}, "added_cations_1e14_per_cm2": {"Gd": 3.63, "P": 3.63}, "method": "Learned potentials made this structure. NEP89 quenched the two films, and PET-MAD relaxed them, and then, with every mass set to 25 u, melted the middle of the stack at 5000 K, held it at 3200 K for 4.5 ps, cooled it to 1400 K in 9 ps and then to 100 K, and relaxed it. r²SCAN in VASP at 420 eV (PAW, Γ point, dipole correction) then relaxed it for up to 12 steps, towards 0.12 eV/Å. Atoms tagged 0 stayed where the potentials put them, and those tagged 2 moved as one body. A threshold shift is the vacuum step of a blank, which is the same stack with a layer of HfO₂, less this stack's. The learned potential is poor for open 4f shells, so it melted Y in place of Gd, and only the DFT relaxation tells the two apart. There Gd is trivalent, with its 4f electrons held in the core, so their levels are left out of the gap. In trials with P alone, no chain of bonds joined the silica to the hafnia in 3 of 16 cells. The shift of such a cell is that of two separate faces with the oxide between them, and not of a bonded gate stack. Our DFT code has no PAW file of Eu, Gd or Yb with 4f in the core, so VASP calculated these cells. The undoped ones are our DFT code's.", "check_against_measurements": "This method missed its check: for six elements, differences between mean shifts were 0.32 V off, where 0.25 was allowed and predicting no change gives 0.44. That supports a large change's direction, and not its size. The other quantities are unchecked. Measured with Gd alone, in other stacks: about −0.35 V from a cap of unknown dose, though +0.11 V without the gate's silicon overlayer (Caraveo-Frescas et al., Applied Physics Letters, 2012). No measured shift was compared for P.", "limits": "There is no silicon channel, gate metal or fixed charge, and the layer was put at the interface by hand. The potentials have no explicit long-range electrostatics. PET-MAD's energies favour large dipoles more than r²SCAN's do, so it probably exaggerates differences between layers. The slab's free faces can set its gap. The melt's height is fixed by an assumed volume for each oxide, which the added thickness mostly repeats.", "note": "This is one small glass. Its step scatters from glass to glass by 0.6 to 1.2 V, depending on the layer, so only the mean of many is a prediction. A state's shares are of its weight inside VASP's PAW spheres, and another division would give other shares.", "zero_of_the_shifts": "The blank only adds HfO₂ to HfO₂, which should shift nothing, yet its vacuum step lies 0.26 ± 0.05 V from that of the stack with no layer, for an unknown cause. So the zero of these shifts is unsure by about that much, and those from the blank were mostly more negative than the measured ones.", "threshold_shift_of_all_cells_V": {"mean": -0.364, "standard_error": 0.089, "cells": 127, "mean_from_the_stack_with_no_layer": -0.092}, "r2SCAN": {"vacuum_step_hafnia_less_silica_eV": -1.72, "slab_gap_eV": 4.161, "highest_filled_state_shares": {"Si": 0.0, "O": 0.96, "Hf": 0.02, "Gd": 0.01, "P": 0.0}, "lowest_empty_state_shares": {"Si": 0.0, "O": 0.14, "Hf": 0.86, "Gd": 0.0, "P": 0.0}, "threshold_shift_V": 0.324, "largest_force_left_eV_per_angstrom": 1.173, "dopants": {"Gd": {"effective_coordination_number": 4.92, "oxygen_bond_angstrom": 2.275, "share_of_its_oxygens_on_Si": 0.16, "share_of_its_oxygens_on_Hf": 0.37}, "P": {"effective_coordination_number": 3.96, "oxygen_bond_angstrom": 1.542, "share_of_its_oxygens_on_Si": 0.0, "share_of_its_oxygens_on_Hf": 0.44}}, "Si_O_Si_bridges": 47, "oxygens_on_one_Si": 2, "O_O_bonds": 0}, "structure_from_the_learned_potentials": {"cell_angstrom": [10.5, 10.5, 30.0], "elements": "Si O O Si O O O O O O O O O O Si O O O O Si O Si O Si O O O Si O O Si O Si Si O O O O O Si O O Si Si Si Si Si O O O O O O Si Si O O O Si Si Si Si O O O O O O Si Si O O O O Hf O O Hf Hf O O Hf O O O O O Hf Hf O O Hf Hf O O Hf O O O O O Hf O O O Hf Hf Hf O O Hf O O O Hf O O O O O O O O Hf O Hf Hf Hf Hf O O O O O O O O Hf Hf Hf Hf O O O Gd Gd O O O O O P O O Gd O O O O O O O Gd P P O O P", "tags": "100111110011010010000000101011011001100100010100000110010011110011111001221221222221111112221121211121212221121212221122112211212111221212221111111111111111111111111111", "positions_angstrom": [[5.457, 5.362, 10.011], [6.033, 1.217, 6.41], [3.886, 8.082, 8.726], [3.295, 4.507, 11.884], [1.274, 1.444, 12.032], [0.368, 6.91, 11.873], [10.25, 0.521, 9.875], [6.886, 4.83, 10.54], [4.447, 2.524, 8.136], [1.002, 2.716, 5.373], [3.4, 3.014, 12.542], [6.53, 0.117, 12.435], [8.086, 0.843, 8.095], [1.325, 7.956, 9.735], [3.244, 1.565, 8.666], [6.092, 9.52, 7.942], [1.703, 4.711, 11.666], [9.304, 9.105, 8.144], [6.905, 5.936, 6.138], [1.547, 9.244, 5.977], [5.449, 5.414, 8.389], [9.769, 4.477, 8.605], [0.288, 3.91, 7.505], [2.596, 6.413, 6.1], [8.226, 8.696, 12.946], [10.462, 9.365, 5.697], [8.055, 9.778, 10.402], [6.982, 0.121, 7.112], [3.937, 5.748, 12.757], [4.169, 4.478, 10.503], [2.14, 1.703, 5.988], [7.71, 3.119, 12.339], [4.304, 7.194, 12.053], [4.805, 9.402, 8.913], [7.857, 9.764, 6.044], [8.91, 3.499, 9.639], [2.861, 7.849, 11.734], [8.753, 5.523, 7.915], [1.642, 5.239, 5.502], [2.876, 1.655, 11.805], [5.622, 3.816, 6.237], [9.032, 7.354, 6.081], [8.516, 5.862, 6.351], [8.014, 10.0, 12.042], [4.952, 2.414, 6.586], [0.134, 0.424, 11.485], [9.152, 8.893, 6.509], [4.192, 6.049, 6.08], [2.104, 0.169, 5.436], [2.278, 7.878, 5.395], [9.487, 4.816, 5.49], [2.947, 1.864, 10.201], [0.77, 9.474, 11.818], [5.515, 5.344, 6.753], [2.284, 7.912, 8.477], [5.192, 9.629, 10.444], [2.138, 6.531, 7.655], [2.01, 1.713, 7.624], [8.934, 10.346, 9.145], [1.332, 8.068, 11.33], [0.306, 5.421, 11.234], [8.185, 3.991, 11.08], [3.814, 0.082, 8.504], [1.738, 9.137, 7.58], [0.221, 5.336, 9.625], [9.239, 0.565, 12.295], [5.212, 6.804, 10.753], [3.85, 0.44, 12.311], [5.115, 9.938, 12.02], [0.465, 4.179, 5.915], [3.65, 2.209, 5.638], [5.008, 8.483, 12.774], [7.308, 10.101, 24.561], [2.06, 3.09, 24.578], [7.692, 8.425, 20.47], [2.06, 10.094, 24.566], [4.503, 6.587, 24.627], [2.203, 8.497, 20.503], [5.932, 3.09, 23.087], [9.747, 3.094, 24.624], [7.307, 3.097, 24.554], [0.687, 10.095, 23.094], [9.749, 6.597, 24.618], [0.913, 3.181, 21.022], [9.847, 6.565, 17.018], [2.765, 1.135, 15.906], [8.525, 2.818, 19.972], [4.94, 3.277, 19.261], [7.722, 4.793, 20.492], [2.06, 6.597, 24.577], [4.503, 3.085, 24.622], [0.689, 3.096, 23.103], [2.126, 4.682, 20.457], [9.29, 1.64, 15.081], [10.072, 4.845, 22.809], [4.881, 9.833, 19.233], [2.096, 8.342, 22.614], [7.02, 1.614, 15.856], [6.179, 10.036, 20.981], [4.795, 9.92, 17.33], [7.344, 8.344, 22.609], [10.156, 6.684, 19.119], [10.071, 8.346, 22.803], [0.821, 10.049, 20.885], [2.099, 4.847, 22.621], [8.602, 8.345, 24.191], [3.352, 1.337, 24.2], [7.296, 1.33, 20.505], [3.735, 5.177, 19.172], [7.346, 4.852, 22.605], [1.975, 1.366, 20.44], [4.503, 10.087, 24.625], [6.167, 6.879, 14.762], [9.749, 10.095, 24.617], [8.599, 1.345, 24.188], [7.343, 1.346, 22.603], [4.109, 5.643, 15.811], [6.232, 6.541, 20.89], [10.071, 1.348, 22.804], [4.816, 1.338, 22.803], [8.627, 10.324, 20.269], [6.345, 4.721, 19.053], [4.821, 4.841, 22.812], [3.352, 8.337, 24.2], [6.203, 3.119, 21.023], [5.329, 6.571, 19.026], [8.599, 4.845, 24.192], [10.201, 10.048, 18.875], [5.934, 10.091, 23.092], [3.35, 2.95, 20.442], [3.846, 7.935, 19.495], [1.186, 6.559, 20.824], [2.096, 1.35, 22.615], [4.82, 8.339, 22.809], [9.146, 4.919, 19.05], [7.309, 6.596, 24.571], [8.294, 9.885, 15.916], [0.69, 6.596, 23.1], [5.938, 6.591, 23.097], [3.355, 4.838, 24.205], [9.94, 3.123, 18.415], [6.339, 8.382, 19.02], [0.276, 1.472, 19.341], [3.333, 10.242, 20.551], [2.611, 4.519, 16.947], [8.066, 7.897, 14.848], [9.364, 4.048, 16.565], [6.028, 6.415, 17.145], [9.411, 4.84, 11.803], [1.0, 8.382, 18.923], [9.009, 8.346, 18.846], [1.851, 1.166, 17.118], [0.817, 0.036, 17.156], [6.332, 4.484, 15.438], [8.019, 3.42, 14.473], [1.084, 4.743, 18.709], [9.058, 5.739, 14.811], [1.187, 2.589, 17.158], [8.884, 1.212, 17.575], [8.804, 6.668, 20.716], [4.289, 3.132, 17.403], [2.715, 1.058, 18.435], [4.905, 1.269, 16.461], [9.971, 5.391, 16.016], [5.635, 5.821, 15.75], [0.93, 5.169, 15.656], [5.787, 1.357, 19.053], [8.416, 0.904, 16.085]]}, "structure_after_r2SCAN": {"cell_angstrom": [10.5, 10.5, 30.0], "elements": "Si O O Si O O O O O O O O O O Si O O O O Si O Si O Si O O O Si O O Si O Si Si O O O O O Si O O Si Si Si Si Si O O O O O O Si Si O O O Si Si Si Si O O O O O O Si Si O O O O Hf O O Hf Hf O O Hf O O O O O Hf Hf O O Hf Hf O O Hf O O O O O Hf O O O Hf Hf Hf O O Hf O O O Hf O O O O O O O O Hf O Hf Hf Hf Hf O O O O O O O O Hf Hf Hf Hf O O O Gd Gd O O O O O P O O Gd O O O O O O O Gd P P O O P", "tags": "100111110011010010000000101011011001100100010100000110010011110011111001221221222221111112221121211121212221121212221122112211212111221212221111111111111111111111111111", "positions_angstrom": [[5.487, 5.316, 10.004], [6.033, 1.217, 6.41], [3.886, 8.082, 8.726], [3.323, 4.408, 11.875], [1.266, 1.35, 12.026], [0.32, 6.784, 11.868], [10.25, 0.438, 9.9], [6.951, 4.821, 10.478], [4.447, 2.524, 8.136], [1.002, 2.716, 5.373], [3.398, 2.925, 12.576], [6.504, -0.032, 12.535], [8.086, 0.843, 8.095], [1.335, 7.916, 9.746], [3.244, 1.565, 8.666], [6.092, 9.52, 7.942], [1.735, 4.608, 11.597], [9.304, 9.105, 8.144], [6.905, 5.936, 6.138], [1.547, 9.244, 5.977], [5.449, 5.414, 8.389], [9.769, 4.477, 8.605], [0.288, 3.91, 7.505], [2.596, 6.413, 6.1], [8.31, 8.536, 12.736], [10.462, 9.365, 5.697], [7.971, 9.819, 10.358], [6.982, 0.121, 7.112], [3.952, 5.621, 12.798], [4.249, 4.371, 10.531], [2.14, 1.703, 5.988], [7.703, 2.74, 11.963], [4.283, 7.078, 12.093], [4.805, 9.402, 8.913], [7.857, 9.764, 6.044], [8.907, 3.409, 9.483], [2.811, 7.667, 11.78], [8.753, 5.523, 7.915], [1.642, 5.239, 5.502], [2.862, 1.58, 11.802], [5.622, 3.816, 6.237], [9.032, 7.354, 6.081], [8.516, 5.862, 6.351], [8.002, 9.898, 11.998], [4.952, 2.414, 6.586], [0.126, 0.316, 11.508], [9.152, 8.893, 6.509], [4.192, 6.049, 6.08], [2.104, 0.169, 5.436], [2.278, 7.878, 5.395], [9.487, 4.816, 5.49], [2.929, 1.844, 10.206], [0.76, 9.363, 11.846], [5.515, 5.344, 6.753], [2.284, 7.912, 8.477], [5.226, 9.541, 10.446], [2.138, 6.531, 7.655], [2.01, 1.713, 7.624], [8.917, 10.341, 9.138], [1.304, 7.953, 11.34], [0.306, 5.285, 11.25], [8.16, 3.816, 10.894], [3.814, 0.082, 8.504], [1.738, 9.137, 7.58], [0.178, 5.314, 9.65], [9.212, 0.478, 12.287], [5.18, 6.725, 10.784], [3.866, 0.369, 12.246], [5.086, 9.818, 12.005], [0.465, 4.179, 5.915], [3.65, 2.209, 5.638], [4.924, 8.404, 12.803], [8.106, 9.823, 23.608], [2.858, 2.812, 23.626], [8.408, 8.157, 19.545], [2.858, 9.817, 23.614], [5.302, 6.309, 23.675], [3.042, 8.209, 19.559], [6.731, 2.812, 22.134], [10.546, 2.816, 23.672], [8.106, 2.82, 23.602], [1.486, 9.818, 22.142], [10.547, 6.32, 23.666], [1.715, 2.916, 20.077], [10.699, 6.306, 16.278], [3.34, 0.8, 15.026], [9.35, 2.602, 19.294], [5.744, 2.972, 18.283], [8.444, 4.531, 19.573], [2.858, 6.32, 23.624], [5.302, 2.807, 23.67], [1.488, 2.819, 22.151], [2.97, 4.394, 19.557], [10.079, 1.414, 14.624], [10.871, 4.567, 21.856], [5.664, 9.608, 18.233], [2.894, 8.065, 21.662], [7.765, 1.399, 15.238], [6.948, 9.758, 20.048], [5.647, 9.765, 16.318], [8.142, 8.067, 21.657], [10.933, 6.427, 18.345], [10.869, 8.068, 21.85], [1.644, 9.729, 19.995], [2.897, 4.57, 21.669], [9.4, 8.068, 23.239], [4.15, 1.06, 23.247], [8.113, 1.059, 19.559], [4.581, 4.878, 18.367], [8.144, 4.575, 21.653], [2.798, 1.049, 19.526], [5.301, 9.81, 23.672], [6.765, 6.491, 13.898], [10.547, 9.818, 23.665], [9.397, 1.067, 23.236], [8.141, 1.068, 21.65], [5.146, 5.58, 15.75], [6.944, 6.276, 19.9], [10.87, 1.071, 21.852], [5.614, 1.061, 21.85], [9.4, 10.007, 19.449], [7.136, 4.441, 18.048], [5.62, 4.564, 21.859], [4.15, 8.059, 23.248], [6.966, 2.867, 20.08], [6.12, 6.306, 17.992], [9.398, 4.567, 23.239], [10.958, 9.741, 18.073], [6.732, 9.813, 22.14], [4.118, 2.616, 19.414], [4.622, 7.662, 18.461], [1.984, 6.276, 19.926], [2.894, 1.072, 21.662], [5.618, 8.061, 21.857], [9.982, 4.652, 18.297], [8.108, 6.319, 23.618], [9.014, 9.696, 15.484], [1.488, 6.318, 22.147], [6.737, 6.314, 22.144], [4.153, 4.561, 23.252], [10.776, 2.854, 17.748], [7.078, 8.152, 18.067], [1.054, 1.136, 18.561], [4.154, 9.934, 19.631], [3.349, 4.22, 16.111], [8.644, 7.619, 14.59], [10.194, 3.782, 15.918], [7.422, 6.338, 16.253], [9.459, 4.511, 11.762], [1.762, 8.105, 18.058], [9.763, 8.055, 17.989], [2.5, 0.826, 16.275], [1.394, -0.227, 16.295], [7.029, 4.139, 14.904], [8.733, 3.131, 13.86], [1.904, 4.483, 17.846], [9.698, 5.459, 14.227], [1.933, 2.281, 16.411], [9.522, 1.052, 17.062], [9.522, 6.42, 19.865], [4.967, 2.703, 16.479], [3.39, 0.57, 17.544], [5.578, 0.966, 15.161], [10.728, 5.108, 15.312], [6.571, 5.572, 15.116], [1.646, 4.913, 14.816], [6.577, 1.072, 18.222], [9.134, 0.713, 15.567]]}, "run_times": ["melt and quench of 2 cells with the learned potential PET-MAD, 64 runs (168 atoms): 2,026 to 5,715 s each on 4 vCPUs (AMD EPYC, Intel Xeon).", "r²SCAN relaxation in VASP, 127 runs (168 atoms): 1,042 to 12,945 s each on 16 vCPUs (AMD EPYC, Intel Xeon).", "HSE06 single point in VASP, 4 runs (168 atoms): 2,112 to 3,821 s each on 16 vCPUs (AMD EPYC)."]}